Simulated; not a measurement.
{"formula": "ScNbN2", "space_group": "P6_3/mmc", "property": "refractive index and optical absorption", "method": {"name": "r²SCAN by independent particles, moved to HSE06's gap, without excitons, local fields, phonons or spin–orbit coupling", "program": "dft"}, "notes": ["Optical spectrum by independent particles, in the DFT code with r²SCAN, without excitons, local fields, phonons or spin–orbit coupling. Every transition is moved up by 0.36 eV, which makes the least direct gap 0.43 eV, as in HSE06. That is also its band gap."], "caution": "Some of these results are doubtful; see the notes after them.", "values": {"refractive_index_at_589_nm": null, "onset_of_direct_absorption_at_1_per_μm_eV": null}, "structure": {"cell": {"a": 3.068, "c": 10.591}, "sites": [["Sc", "2a", 0, 0, 0], ["Nb", "2c", "1/3", "2/3", 0.25], ["N", "4f", "1/3", "2/3", 0.6234]], "relaxed_in": "r²SCAN", "starting_structure": "a calculated one, made by putting other elements into a structure from the Materials Project or the Crystallography Open Database and relaxing it with the learned potential PET-OMat"}, "ground_state": {"method": "r²SCAN", "program": "dft", "energy_above_hull_meV_per_atom": 0, "magnetic_order": "none"}, "notes_on_the_results": {"notes": ["The unshifted direct gap is under 0.15 eV. The dipoles grow as one over that gap, and a shift doesn't shrink them, so the absorption near the edge can be far too high. So none of the figures in these notes is given as a value.", "The transition across r²SCAN's least direct gap, at Γ, is allowed: its Kane energy 2|p|²/m is 4.68 eV, as a mean over polarisations (7.0 across c and 0.00 along c). That is summed over the 2 transitions within about 0.03 eV of the lowest.", "Averaged over polarisations, absorption reaches 1 per μm (10⁴ cm⁻¹) at 0.43 eV, which is at the band gap of 0.43 eV, and 10 per μm at 1.81 eV. At 589 nm (2.10 eV) it is 27 per μm.", "Some polarisation reaches 1 per μm at 0.43 eV, and at 1.43 eV all of them do, a spread of 1.01 eV. By axis, it is first reached at 0.43 eV across c and 1.43 eV along c.", "Up to 7 eV, the mean ε₂, smoothed by 0.1 eV, has peaks of 5.4 at 0.6 eV, 25 at 3.2 eV and 11 at 5.9 eV.", "With the ions held, the mean permittivity is 19.21 in the static limit, for a long-wave index of 4.38 and a birefringence of 0.936. At 589 nm the mean refractive index is 4.89 (4.88 across c and 4.92 along c), with a birefringence of 0.049. That photon's energy lies above the direct gap, so the index there is the real part of a complex one, and can change fast with the wavelength. The mean index doesn't rise from 656 nm to 486, where it is 4.96 and 4.62, so it has no Abbe number.", "Sunlight (AM1.5G) offers 66.8 mA/cm² above the band gap of 0.43 eV, of which a film 500 nm thick on a mirror, with no reflection at its front, absorbs 66.4. With only the radiative loss of a perfect absorber with that gap, the film's efficiency would be 10.9%.", "The shift exceeds the gap that it corrects, so the strength of the absorption near the edge is uncertain.", "The remaining notes are on the crystal's structure and ground state.", "In r²SCAN, a gap as narrow as this crystal's is often half the real one, or less."], "on_the_method": {"known_error": "Our tests don't cover a spectrum that fails its checks."}}, "run_times": {"this_property": ["HSE06 single point with band energies, 2 runs (8 atoms, 243 k-points, bands at 3 k-points): 40 to 66 s each on 16 vCPUs (AMD EPYC).", "HSE06 single point (8 atoms, 243 k-points): 10 s on 16 vCPUs (AMD EPYC).", "r²SCAN single point with independent-particle optics (8 atoms, 784 k-points, 76 bands, k·p interpolation between the k-points): 21 s on 4 vCPUs (AMD EPYC).", "r²SCAN single point with independent-particle optics (8 atoms, 784 k-points, 1 k-point for the optics, 30 empty bands): 6 s on 4 vCPUs (AMD EPYC).", "Together these used 33 vCPU-minutes."]}}